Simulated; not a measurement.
{"formula": "Y4IrAl12", "space_group": "Im-3m", "property": "orbital make-up of the electronic states", "method": {"name": "r²SCAN, with Löwdin's projections of the states", "program": "our DFT code", "known_error": "In our tests on 61 crystals, our DFT code and VASP agreed within 0.05 eV on a centre and 1 point on a share nine times in ten, but another choice of orbitals often changes a share by 10 to 60% of itself, and typically moves a centre by 0.1 eV, or by 0.3 for an early metal's d and 0.7 for a metal's p."}, "notes": ["Our DFT code projects the states on free atoms' orbitals, made orthogonal by Löwdin's method, and our own script averages over energy, so counts and shares are approximate.", "A shell's centre is the mean energy of the middle 80% of its filled states, over all its element's atoms, and its marks are the means around their 10% and 90% points. Its count includes its share of the bonds, so a formally empty shell has one too.", "Energies are from the Fermi level, and states are counted down to −12 eV, or −17 for Y 4d and Al 3p. A shell may have gaps between its marks, so its centre is a mean and needn't be a level. Weight in a distant band can pull a mark far out, and the centre too.", "Densities of states are of both spins, and are converged to about 5%, except beside narrow peaks and in dips. Those at the Fermi level are averaged over about 0.1 eV, so beside a steep edge they take in its tail.", "The rest of the states lies in shells that aren't named, such as most elements' outer s, or in no orbital, as between the atoms. Most metals' empty p shells aren't projected on, so their neighbours' counts and shares take in part of that weight.", "The d shell of Y is wide enough to take in part of the neighbours' states, so its weight in the filled states and at the Fermi level can be too high.", "These states are calculated without spin–orbit coupling, which would split Ir 5d."], "values": {"filled_shells": {"Y 4d": {"electrons_per_atom": 2.5, "centre_eV": -2.37, "lower_mark_eV": -5.7, "upper_mark_eV": -0.5}, "Ir 5d": {"electrons_per_atom": 8.2, "centre_eV": -3.22, "lower_mark_eV": -4.7, "upper_mark_eV": -1.3}, "Al 3p": {"electrons_per_atom": 2.1, "centre_eV": -3.2, "lower_mark_eV": -7.1, "upper_mark_eV": -0.8}}, "states_at_the_fermi_level_per_eV_per_atom": 0.27, "mean_states_per_eV_per_atom_in_ranges_from_the_fermi_level": {"−1.5 to 0 eV": 0.44, "−0.3 to 0 eV": 0.32, "0 to 0.3 eV": 0.22, "0 to 1.5 eV": 0.29}, "shares_at_the_fermi_level_percent": {"Al 3p": 45, "Y 4d": 33, "Ir 5d": 4, "the rest": 18}, "states_at_the_fermi_level_per_eV_per_atom_of_its_element": {"Y 4d": 0.38, "Ir 5d": 0.2, "Al 3p": 0.17}}, "structure": {"cell": {"a": 8.608}, "sites": [["Y", "8c", 0.25, 0.25, 0.25], ["Ir", "2a", 0, 0, 0], ["Al", "12d", 0.25, 0, 0.5], ["Al", "12e", 0.2876, 0, 0]], "relaxed_in": "r²SCAN", "starting_structure": "a calculated one from the Alexandria database"}, "ground_state": {"method": "r²SCAN", "program": "our DFT code", "energy_above_hull_meV_per_atom": 32, "magnetic_order": "none"}, "notes_on_the_results": {"notes": ["Within 1.5 eV of the Fermi level the density of states, per eV and atom and averaged over about 0.1 eV, is highest (0.62) at −1.40 eV. Within 1.5 eV of the Fermi level it is lowest (0.19) at +0.25 eV."]}, "run_times": {"this_property": ["Our DFT code, r²SCAN single point with density of states (17 atoms, 6×6×6 k-mesh, 11×11×11 k-mesh for the density of states): 11 s on 16 vCPUs (AMD EPYC)."]}}